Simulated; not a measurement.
{"formula": "YMgPd2", "space_group": "P4/mmm", "property": "electric field gradients and quadrupole couplings", "method": {"name": "r²SCAN", "program": "our DFT code", "known_error": "In our tests on 74 crystals, 83 quadrupole couplings of various elements lay typically 10% from the measured ones, and within 25% four times in five, though small ones can be far off."}, "notes": ["The gradients are for atoms at rest. Vzz is the tensor's principal value of largest size. A coupling is the size of eQVzz/h, for the isotope's tabulated quadrupole moment Q (Stone, IAEA, INDC(NDS)-0833, 2021).", "The gradient at Pd is what is left of large parts that cancel. In our repeats of gradients over 0.3 × 10²¹ V/m² that passed our other checks, our DFT code's and VASP's sizes differed by over a quarter at 3 of 36 sites of Pd and 12 of 55 of Pt."], "caution": "Some of these results are doubtful; see the notes after them.", "structure": {"cell": {"a": 3.383, "c": 6.537}, "sites": [["Y", "1a", 0, 0, 0], ["Mg", "1b", 0, 0, 0.5], ["Pd", "2h", 0.5, 0.5, 0.2747]], "relaxed_in": "r²SCAN", "starting_structure": "a calculated one from the Alexandria database"}, "values": {"sites": {"Y": {"Vzz_1e21_V_per_m2": -1.61, "asymmetry": 0.0}, "Mg": {"Vzz_1e21_V_per_m2": 0.41, "asymmetry": 0.0, "Vzz_axis": "along c", "isotope": "25Mg", "quadrupole_coupling_size_MHz": 1.96, "highest_NQR_line_MHz": 0.589}, "Pd": {"Vzz_1e21_V_per_m2": -1.38, "asymmetry": 0.0, "isotope": "105Pd", "quadrupole_coupling_size_MHz": 22.1, "highest_NQR_line_MHz": 6.63}}}, "ground_state": {"method": "r²SCAN", "program": "our DFT code", "energy_above_hull_meV_per_atom": 38, "magnetic_order": "none"}, "notes_on_the_results": {"notes": ["At Y and Pd, a coarser mesh of k-points may change the gradient by up to a quarter, or by 0.04 × 10²¹ V/m² where it is small.", "The remaining notes are on the crystal's structure and ground state.", "Another structure of this formula, one built by analogy with a form of ErMgPd₂, in space group Fm-3m, lies 10 meV per atom below the crystal."]}, "run_times": {"this_property": ["Our DFT code, r²SCAN single point with electric field gradients (4 atoms, 12,696 k-points): 24 s on 16 vCPUs (Intel Xeon).", "Our DFT code, r²SCAN single point with electric field gradients (4 atoms, 5,202 k-points): 44 s on 4 vCPUs (Intel Xeon).", "Together these used 9.3 vCPU-minutes."]}}